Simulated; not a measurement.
{"formula": "SrRuGa6", "space_group": "P4/mmm", "property": "plasma frequency and Fermi velocity", "method": {"name": "r²SCAN", "program": "The DFT code and BoltzTraP2 26.3.1", "known_error": "In our tests on 28 metals, its plasma frequencies missed the measured ones by 13% in the median and were mostly too high, most of all in the magnets Fe and FeSn, at 1.7 and 2.6 times the measured."}, "notes": ["BoltzTraP2 interpolated the bands from 816 irreducible k-points. The sums over the Fermi surface are at 300 K, without spin–orbit coupling. The plasma frequency is Drude's, unscreened. All electrons are taken to have one mean free path λ, which isn't calculated. Correlations that make electrons heavier are left out."], "values": {"plasma_frequency_eV": 4.83, "rms_fermi_velocity_1e5_m_per_s": 6.35, "resistivity_times_mean_free_path_1e-16_ohm_m2": 14.1, "lowest_plasma_frequency_eV": 4.19, "highest_plasma_frequency_eV": 5.12, "resistivity_times_mean_free_path_along_best_axis_1e-16_ohm_m2": 12.7, "resistivity_times_mean_free_path_along_worst_axis_1e-16_ohm_m2": 18.1}, "structure": {"cell": {"a": 4.302, "c": 8.313}, "sites": [["Sr", "1a", 0, 0, 0], ["Ru", "1b", 0, 0, 0.5], ["Ga", "2h", 0.5, 0.5, 0.1483], ["Ga", "4i", 0, 0.5, 0.3366]], "relaxed_in": "r²SCAN", "starting_structure": "a calculated one from the Alexandria database"}, "ground_state": {"method": "r²SCAN", "program": "dft", "energy_above_hull_meV_per_atom": 116, "magnetic_order": "none"}, "notes_on_the_results": {"notes": ["The plasma frequency is 5.12 eV in the ab plane and 4.19 along c, with a root mean square of 4.83. On their own k-mesh, these sums have 0.42 states per eV and atom at the Fermi level.", "The resistivity times λ is 12.7 × 10⁻¹⁶ Ω m² in the ab plane and 18.1 along c, with a harmonic mean of 14.1."]}, "run_times": {"this_property": ["r²SCAN single point with band energies, 2 runs (8 atoms, 294 k-points): 9 s (bands at 60 k-points) and 9 s (bands at 135 k-points) on 4 vCPUs (AMD EPYC).", "r²SCAN single point with band energies, 5 runs (8 atoms, 294 k-points): from 8 s (bands at 320 k-points) to 14 s (bands at 816 k-points) on 16 vCPUs, summing to 53 s.", "BoltzTraP2, band interpolation and Boltzmann transport, 4 runs (8 atoms, 5 bands): from 6 s (60 irreducible k-points) to 14 s (816 irreducible k-points) on 4 vCPUs (AMD EPYC), summing to 41 s.", "Together these used 18 vCPU-minutes."]}}